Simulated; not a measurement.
{"formula": "Ba4InIrO8", "space_group": "Cmmm", "property": "band gap", "method": {"name": "HSE06, without phonons or spin–orbit coupling", "program": "dft", "known_error": "In our one test on a magnet of a 4d or 5d metal HSE06's gap was about 2 eV wider than the measured one, and in 44 magnetic insulators of 3d metals it missed by 0.7 eV on average."}, "notes": ["Whether the gap is direct is judged in the zone of the magnetic cell, which is twice as large as the crystal's primitive cell and folds its bands.", "HSE06 with spin–orbit coupling isn't set up here for magnets.", "Spin–orbit coupling, which is left out, may change this gap.", "An atomic sphere holds only a third to three quarters of a 4d or 5d ion's spin.", "The remaining notes are on the crystal's structure and ground state.", "The magnetic orders were compared without spin–orbit coupling, which is strong on Ir, and can change which is lowest.", "r²SCAN can choose the wrong magnetic order, or give one to a crystal that really has none."], "caution": "Some of these results are doubtful; see the notes after them.", "structure": {"cell": {"a": 5.904, "b": 13.144, "c": 5.906}, "sites": [["Ba", "4i", 0, 0.3572, 0], ["Ba", "4j", 0, 0.1421, 0.5], ["In", "2a", 0, 0, 0], ["Ir", "2c", 0.5, 0, 0.5], ["O", "4i", 0, 0.1606, 0], ["O", "4j", 0, 0.3515, 0.5], ["O", "8o", 0.2582, 0, 0.2645]], "relaxed_in": "r²SCAN", "starting_structure": "a guess, made by putting other elements into another crystal's structure, and relaxing or resizing it with learned potentials"}, "values": {"band_gap_eV": 1.59, "gap_type": "indirect", "least_direct_gap_eV": 1.67, "band_gap_with_spin_orbit_eV": null, "sizes_of_the_largest_moments_within_atomic_spheres_μB": {"Ir": 0.9, "O": 0.18}}, "ground_state": {"method": "r²SCAN", "program": "dft", "energy_above_hull_meV_per_atom": 0, "band_gap_eV": 0.34, "band_gap_with_spin_orbit_eV": 0.4, "magnetic_order": "antiferromagnetic"}, "notes_on_the_results": {"notes": ["HSE06 can hold up moments and open a false gap in a compound of a 4d or 5d metal that is really a metal, as many ruthenates and molybdates are.", "The remaining notes are on the crystal's structure and ground state.", "By the formula's charges, its Ir has four 5d electrons, and in an octahedron spin–orbit coupling usually leaves such an ion with no moment (J = 0). So the real crystal may well have no moments on Ir, and no order of them. In our tests K₂OsBr₆ and Ba₂YIrO₆ kept their moments even with the coupling, though both are really non-magnetic (Warzanowski et al., doi:10.1103/PhysRevB.108.125120, 2023; and Hammerath et al., arXiv:1707.06027, 2017)."]}, "run_times": {"this_property": ["HSE06 single point with band energies (28 atoms, 18 k-points, bands at 5 k-points, spin-polarised): 77 s on 16 vCPUs (AMD EPYC)."]}}